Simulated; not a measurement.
{"material": "amorphous Nb₄₅Te₅₅ oxide", "family": "optical oxide films and glasses", "design": {"base": "Te", "second": "Nb", "second_percent": 45, "third": null, "third_percent": 0, "fourth": null, "fourth_percent": 0}, "nominal_atomic_percent": {"Nb": 13.95, "O": 68.99, "Te": 17.05}, "method": "One cell of this glass, which learned potentials quenched from the melt and DFT then relaxed. One cell's values scatter about the glass's. Springs kept the hot anions from pairing. So fast a quench leaves more disorder than a real glass has, and the composition may really crystallise or unmix. VASP then calculated the cells in r²SCAN+rVV10 at one k-point, without spin. A cell counts as relaxed if no force is over 0.15 eV/Å. A learned potential proposes how the ions follow a strain or a field, and directions in which it slides are pinned. That can leave one cell's modulus a fifth too high. The moduli are Voigt's averages, an upper bound. Neighbours are counted within 1.32 times the cation's usual distance to its three nearest anions, and their means are over the cations. The mean bond length averages each kind of bond's median. The formation energy is from the elements' crystals and molecules, whose runs had their own cutoff and k-meshes, with no correction. The electrons' responses are plain r²SCAN's. The spectrum is of independent electrons on a finer mesh, with the empty bands raised by HSE06's shift. Tauc's line is fitted where α is 30,000 to 200,000 per cm, and no gap is given where it ends well below the cells' lowest transitions. The index is at 633 nm, from ε∞ in a finite field, with that spectrum's dispersion.", "check_against_measurements": {"summary": "Against measurements on dense films and bulk glasses of oxides and oxynitrides, this method's mean error, and its root-mean-square error in a change, were: density 1% low and 5% (45 cases); Young's modulus 18% low and 21% (29 cases); index 1% high and 3% (34 cases); dielectric constant κ 3% low and 37% (76 cases); Tauc gap 13% low and 23% (31 cases, and 1 with no value). Over amorphous materials of all sorts, they were 1% high and 2% for 50 bond lengths, and 1% high and 13% for 53 coordination numbers. No formation energy or thermal conductivity was compared.", "properties": {"density": {"bar": "met", "least_change_taken_as_resolved": "12%"}, "Young's modulus": {"bar": "missed, with an error in a change of 21% (23% among films), against a bar of 11% and 64% for predicting no change", "least_change_taken_as_resolved": "26%"}, "refractive index": {"bar": "missed, with an error in a change of 4.1% among films, against a bar of 3.5% and 19% for predicting no change", "least_change_taken_as_resolved": "7%"}, "dielectric constant κ": {"bar": "missed, with an error in a change of 37% (45% among films), against a bar of 15% and 90% for predicting no change", "least_change_taken_as_resolved": "57%"}, "Tauc gap": {"bar": "missed, with an error in a change of 23%, against a bar of 9% and 39% for predicting no change", "least_change_taken_as_resolved": "26%"}, "mean bond length": {"bar": "missed, with an error in a change of 2.7% among films, against a bar of 2% and 22% for predicting no change", "least_change_taken_as_resolved": "4%"}, "mean coordination number": {"bar": "missed, with an error in a change of 13% (15% among films), against a bar of 10% and 69% for predicting no change", "least_change_taken_as_resolved": "17%"}}}, "atoms_in_the_cell": {"Nb": 14, "O": 69, "Te": 17}, "density_g_per_cm3": 5.088, "youngs_modulus_gpa": 59.039, "mean_coordination": 4.839, "mean_bond_length_angstrom": 1.964, "formation_energy_ev_per_atom": -1.955, "static_dielectric_constant": 27.818, "refractive_index": 2.214, "tauc_gap_ev": 3.632, "bulk_modulus_gpa": 38.923, "shear_modulus_gpa": 23.669, "electronic_dielectric_constant": 4.617, "hse06_gap_between_levels_at_gamma_ev": 3.721, "failures": [], "structure_from_the_learned_potential": {"cubic_cell_side_angstrom": 11.396, "positions_angstrom": {"Nb": [[5.072, 10.796, 4.579], [5.97, 8.771, 1.053], [0.827, 0.111, 7.148], [9.594, 9.254, 1.866], [9.607, 1.883, 9.255], [2.99, 10.855, 1.586], [11.392, 3.49, 0.052], [5.349, 5.473, 1.184], [7.589, 6.676, 7.682], [11.208, 3.606, 6.684], [2.545, 5.101, 6.635], [11.225, 6.824, 7.396], [7.405, 2.68, 11.153], [5.015, 9.424, 7.458]], "O": [[6.792, 9.273, 10.773], [5.012, 7.26, 0.4], [1.234, 0.101, 2.006], [1.597, 6.592, 2.882], [3.459, 5.869, 5.236], [11.268, 2.041, 10.103], [9.992, 0.465, 8.152], [4.092, 4.917, 10.966], [9.847, 8.626, 0.055], [3.566, 3.526, 6.606], [11.302, 7.351, 9.377], [8.075, 7.404, 5.954], [6.743, 5.783, 9.15], [6.723, 4.386, 0.099], [0.762, 4.822, 7.831], [9.672, 6.9, 2.249], [5.651, 6.906, 4.925], [1.178, 2.243, 3.604], [3.591, 10.616, 3.445], [6.886, 10.336, 8.219], [7.081, 6.625, 1.501], [10.94, 5.23, 11.339], [7.691, 2.667, 4.134], [2.378, 11.361, 6.37], [8.509, 8.159, 9.029], [8.227, 0.967, 10.298], [6.016, 2.462, 6.856], [1.276, 4.226, 5.407], [1.542, 6.925, 6.745], [6.244, 0.362, 3.427], [1.285, 10.543, 8.753], [2.611, 8.882, 1.469], [4.54, 3.611, 1.57], [9.95, 11.023, 1.714], [11.14, 10.76, 5.76], [4.362, 9.153, 5.646], [2.641, 11.209, 11.106], [5.451, 8.611, 3.037], [10.48, 5.513, 6.02], [5.311, 11.228, 6.506], [7.118, 4.918, 6.836], [3.48, 8.575, 8.134], [7.199, 2.05, 1.557], [10.09, 2.755, 5.266], [9.4, 6.07, 8.327], [5.476, 2.084, 10.733], [10.72, 2.284, 1.516], [9.809, 3.266, 7.921], [1.63, 3.906, 10.181], [11.155, 4.664, 3.254], [9.497, 9.213, 4.06], [7.716, 9.25, 1.88], [10.578, 8.304, 6.606], [8.799, 0.325, 4.922], [1.503, 3.738, 1.311], [3.314, 5.479, 8.433], [6.835, 9.647, 5.058], [4.325, 6.058, 2.657], [8.737, 5.419, 4.015], [7.477, 3.024, 9.08], [3.947, 1.186, 1.64], [4.354, 1.379, 4.909], [9.239, 3.237, 11.02], [0.771, 2.026, 7.138], [6.573, 4.555, 2.687], [4.265, 10.76, 8.934], [6.099, 7.903, 7.669], [4.802, 10.137, 0.951], [0.077, 8.823, 2.427]], "Te": [[6.066, 2.317, 3.083], [10.481, 6.307, 4.072], [4.278, 1.635, 6.791], [11.168, 1.014, 2.82], [6.133, 4.067, 8.248], [8.327, 5.263, 2.089], [9.631, 6.946, 10.221], [3.847, 2.465, 0.206], [2.521, 5.556, 10.127], [8.058, 10.056, 9.605], [7.143, 7.945, 4.267], [9.372, 9.965, 5.776], [1.638, 4.046, 3.245], [2.819, 9.802, 9.676], [3.976, 7.386, 4.073], [1.163, 7.674, 1.435], [8.413, 1.99, 5.738]]}}, "structure_relaxed_by_dft": {"cubic_cell_side_angstrom": 11.428, "positions_angstrom": {"Nb": [[5.087, 10.903, 4.681], [5.994, 8.696, 1.045], [0.864, 0.116, 7.165], [9.633, 9.265, 1.848], [9.588, 1.857, 9.251], [3.059, 10.844, 1.628], [11.338, 3.511, 11.383], [5.325, 5.432, 1.167], [7.596, 6.789, 7.731], [11.236, 3.629, 6.71], [2.559, 5.101, 6.643], [11.287, 6.868, 7.407], [7.431, 2.687, 11.205], [4.973, 9.469, 7.515]], "O": [[6.785, 8.985, 10.714], [4.931, 7.2, 0.441], [1.309, 0.091, 2.073], [1.626, 6.633, 2.914], [3.493, 5.866, 5.258], [11.277, 2.064, 10.096], [9.988, 0.454, 8.168], [4.056, 4.869, 10.993], [9.992, 8.675, 0.129], [3.592, 3.53, 6.663], [11.377, 7.408, 9.365], [8.092, 7.439, 5.961], [6.852, 5.825, 9.196], [6.7, 4.394, 0.084], [0.731, 4.854, 7.852], [9.624, 6.955, 2.285], [5.681, 6.944, 4.955], [1.196, 2.352, 3.429], [3.672, 10.634, 3.466], [6.798, 10.348, 8.325], [7.045, 6.62, 1.501], [10.941, 5.373, 11.069], [7.798, 2.658, 4.07], [2.428, 11.364, 6.426], [8.593, 8.243, 8.868], [8.28, 1.025, 10.388], [6.049, 2.488, 6.937], [1.296, 4.23, 5.438], [1.562, 6.939, 6.741], [6.269, 0.425, 3.509], [1.258, 10.641, 8.82], [2.583, 8.912, 1.488], [4.516, 3.571, 1.559], [10.05, 11.06, 1.761], [11.205, 10.77, 5.796], [4.399, 9.234, 5.697], [2.676, 11.25, 11.18], [5.476, 8.505, 2.993], [10.5, 5.554, 6.035], [5.334, 11.302, 6.613], [7.172, 4.962, 6.892], [3.449, 8.628, 8.187], [7.185, 2.076, 1.571], [10.137, 2.814, 5.252], [9.504, 6.034, 8.397], [5.521, 2.064, 10.762], [10.856, 2.216, 1.365], [9.821, 3.246, 7.901], [1.597, 3.868, 10.18], [11.138, 4.752, 3.309], [9.479, 9.246, 4.116], [7.731, 9.256, 1.814], [10.619, 8.335, 6.58], [8.901, 0.348, 4.976], [1.318, 4.066, 1.248], [3.274, 5.455, 8.483], [6.822, 9.705, 5.03], [4.327, 5.991, 2.705], [8.704, 5.466, 4.039], [7.538, 3.043, 9.135], [4.06, 1.133, 1.638], [4.354, 1.388, 5.016], [9.287, 3.34, 11.065], [0.762, 2.024, 7.132], [6.592, 4.551, 2.678], [4.195, 10.818, 8.983], [6.084, 7.919, 7.685], [4.837, 10.087, 0.926], [0.071, 8.816, 2.521]], "Te": [[6.112, 2.365, 3.134], [10.431, 6.356, 4.145], [4.318, 1.675, 6.898], [11.236, 1.014, 2.763], [6.212, 4.112, 8.295], [8.328, 5.322, 2.115], [9.783, 6.779, 10.219], [3.891, 2.385, 0.208], [2.49, 5.521, 10.173], [8.004, 9.927, 9.637], [7.157, 8.002, 4.286], [9.444, 9.985, 5.823], [1.586, 4.175, 3.174], [2.768, 9.866, 9.745], [4.02, 7.344, 4.058], [1.137, 7.705, 1.485], [8.485, 2.024, 5.705]]}}, "run_times": ["melt and quench on the learned potential PET-MAD-S 1.6 (with VASP's single points, to correct its pressure), 6 runs (100 atoms): 7,843 to 10,471 s each on 4 vCPUs (AMD EPYC).", "r²SCAN+rVV10 relaxation in VASP, 6 runs (100 atoms): 884 to 2,819 s each on 16 vCPUs (AMD EPYC).", "r²SCAN response to a field in VASP, 4 runs (100 atoms): 1,398 to 3,571 s each on 16 vCPUs (AMD EPYC, Intel Xeon).", "r²SCAN+rVV10 force constants in VASP, 4 runs (100 atoms): 733 to 999 s each on 16 vCPUs (AMD EPYC).", "r²SCAN+rVV10 elastic constants in VASP, 5 runs (100 atoms): 1,028 to 1,475 s each on 16 vCPUs (AMD EPYC, Intel Xeon).", "HSE06 levels in VASP, 4 runs (100 atoms): 266 to 352 s each on 16 vCPUs (AMD EPYC, Intel Xeon).", "r²SCAN optical spectrum in VASP, 4 runs (100 atoms): 853 to 1,168 s each on 16 vCPUs (AMD EPYC).", "r²SCAN response to a field in VASP (again, by damped steps, as the Born charges had missed their sum rule) (100 atoms): 6,060 s on 16 vCPUs (AMD EPYC).", "r²SCAN+rVV10 elastic constants in VASP, with no result: 1,831 s on 16 vCPUs (AMD EPYC)."]}